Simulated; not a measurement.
{"formula": "AgPtO2", "space_group": "P2/m", "property": "band gap under pressure", "method": {"name": "r²SCAN, from cells of slightly less and more volume with the shape and atoms relaxed, at 0 K", "program": "dft", "known_error": "In our tests of r²SCAN on nine mostly stiff crystals without moments, the gap's dE/d ln V was on average 1.0 eV from the measured one and its dE/dP 7 meV per GPa, though a soft crystal's error per GPa can be many times that."}, "notes": ["The slopes leave out spin–orbit coupling, which can change them.", "The remaining notes are on the crystal's structure and ground state.", "r²SCAN puts Cu's and Ag's filled d levels too high, so such a compound's gap is typically 0.8 to 1.5 eV too narrow, and can close."], "caution": "Some of these results are doubtful; see the notes after them.", "structure": {"cell": {"a": 6.244, "b": 3.091, "c": 6.358, "beta": 117.71}, "sites": [["Ag", "1a", 0, 0, 0], ["Ag", "1c", 0, 0, 0.5], ["Pt", "1d", 0.5, 0, 0], ["Pt", "1h", 0.5, 0.5, 0.5], ["O", "2m", 0.2666, 0, 0.3667], ["O", "2n", 0.4119, 0.5, 0.769]], "relaxed_in": "r²SCAN", "starting_structure": "a calculated one from the Materials Project"}, "values": {"gap_slope_with_pressure_meV_per_GPa": null, "gap_slope_with_log_volume_eV": null, "least_direct_gap_slope_with_log_volume_eV": -1.9, "hydrostatic_bulk_modulus_GPa": 139}, "ground_state": {"method": "r²SCAN", "program": "dft", "energy_above_hull_meV_per_atom": 23, "band_gap_eV": 0.64, "band_gap_with_spin_orbit_eV": 0.65, "magnetic_order": "none"}, "notes_on_the_results": {"notes": ["With 2% less and more volume (steps of 0.02 in ln V), and the shape and atoms relaxed, the pressure changes by +2.91 and −2.64 GPa, which is a bulk modulus of 139 GPa. Each 1% of volume changes a by 0.53%, b by 0.28% and c by 0.28%, and the angles too.", "The r²SCAN gap changes by +40 meV when squeezed and by −57 meV when stretched. Those make no single slope, as the top of the valence bands moves to another k-point when squeezed. The squeezed side alone gives a dE/d ln V of −1.98 eV and the stretched side −2.86, and neither counts as a result.", "The least direct gap changes by +38 meV when squeezed and by −38 meV when stretched, so its dE/d ln V is −1.90 eV and its dE/dP is 13.7 meV per GPa.", "The remaining notes are on the crystal's structure and ground state.", "Learned potentials relaxed some other structures of this formula and put them higher, and DFT didn't calculate them, so one may still be lower."]}, "run_times": {"this_property": ["r²SCAN relaxation in a fixed cell, 9 runs (8 atoms, 336 k-points): from 9 s (1 step) to 16 s (4 steps) on 16 vCPUs (AMD EPYC), summing to 1.7 min.", "r²SCAN single point with band energies, 3 runs (8 atoms, 200 k-points, bands at 87 k-points): 8 to 15 s each on 4 vCPUs (AMD EPYC), summing to 31 s.", "Together these used 29 vCPU-minutes."]}}